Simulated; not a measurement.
{"step": "CH3C(CH)NC(CH3)(O)NC(CH2)CH2* → CH3C(CH)NC(CH3)O* + CH2C(CH2)N*", "face": "Cu(111)", "about": "Part of a network of reactions for the thermal atomic layer deposition of Cu on itself. The slab was cut from the crystal at rev-vdW-DF2's lattice (a = 3.608 Å), and is 6.2 Å thick, with its lowest 50% of atoms held. In rev-vdW-DF2's tests of this slab with Cl, CO and an adatom, a finer k-mesh than the energies' moved an energy of adsorption by up to 0.02 eV (1.4%), a wider cell (where the site was the same) by 0.03 eV (2.2%), and more held layers by 0.04 eV (3.0%), where the percentages are of those energies' mean size.", "method": "Plane-wave PAW DFT in our DFT code. rev-vdW-DF2 made the structures and vibrations, from starts that learned potentials proposed, and r²SCAN+rVV10, optB88-vdW and RPBE are single points on those structures. optB88-vdW is close kin to rev-vdW-DF2, so their agreement shows little, and RPBE has no dispersion, so it binds large fragments too weakly. A star marks what is adsorbed. Each fragment is alone in its cell on a clean face, where a film that grows is crowded and rough. Energies are electronic, with no zero-point energy unless they say so. The slab is Cu100, with its lowest 50 atoms held, in a cell of 1.41 nm² by 25 Å, with a dipole correction. Its k-mesh is 2×2 shifted for structures and 3×3 shifted for energies, which are extrapolated from a Gaussian smearing of 0.2 eV. Each energy had a search for lower electronic states. rev-vdW-DF2's also tested for a magnet, and the other methods have spin only where it found one. Wavenumbers are with the slab held still, so by the reduced mass the stretch of a bond to one of its atoms is too low, by up to about half where that atom is much the lighter. Reactants and products are each at their lowest found, and apart, from runs that aren't among those timed here. Atoms count as bonded within 1.22 times the sum of their covalent radii plus 0.1 Å, and hollows of different stacking aren't told apart.", "search": "The learned potential PET-MAD began 18 scans and 40 guesses with the bonds half made, and refined the lowest, which it also tried at 24 other places. Another learned potential climbed from 32 copies of the lowest tops. DFT tried 4 of the lowest paths, and a lower one may exist. Moves between sites and conformers are taken to be faster than the step. One calculator jumped between all these structures, which is the likely cause of any warning on its trajectory's energy.", "known_errors": ["Against 15 barriers of small molecules on Ru, Rh, Ir and NiAl, derived from measurements (three are those of functionals that match molecular beams, one of them RPBE), the mean absolute error was 0.41 eV (46% of the mean size) in rev-vdW-DF2, 0.50 (55%) in r²SCAN+rVV10, 0.35 (39%) in optB88-vdW and 0.16 (18%) in RPBE. On average rev-vdW-DF2 put the 7 from the gas 0.56 eV (77%) too low, the 5 splittings on the surface 0.29 eV (31%) too low and the 3 recombinations 0.28 eV (22%) too high. In rev-vdW-DF2, 29 differences between them of over 0.2 eV (0.87 on average) were 58% off, and 86% had the right sign. So rev-vdW-DF2 missed our pass mark (0.2 eV and 25%, with differences under 50% off and 85% right in sign). RPBE met it. Trends between faces are barely tested. No measured case had a halogen, a precursor or a large ligand, or was on Mo or a silicide.", "A random 162 steps were searched again on PET-MAD alone, about three times as hard and from another seed. In rev-vdW-DF2 its top was over 0.1 eV lower (about 14% of a typical barrier) in 24, and that much higher in 11. Only 10 of the lower ones were converged saddles that lead to the products, and those were at most 0.5 eV lower.", "As a test of the program alone, VASP made r²SCAN+rVV10 single points on the same structures for 1099 steps of smaller fragments without spin. Its barriers differed from our DFT code's by a mean 0.004 eV (0.6% of their mean size), and by at most 0.03."], "outcome": "The top is a saddle that was converged on DFT's forces, with a negative curvature along its mode. DFT relaxations from its two sides gave the structures before and after it. Those could stop at 0.05 eV/Å, so either may be a shelf and no true minimum.", "top_above_the_reactants_eV": {"rev-vdW-DF2": 0.34, "r²SCAN+rVV10": 0.41, "optB88-vdW": 0.32, "RPBE": 0.21, "range": "0.20 eV, 62% of their mean size (0.09 eV without RPBE)"}, "reaction_energy_eV": {"rev-vdW-DF2": -0.34, "r²SCAN+rVV10": -0.37, "optB88-vdW": -0.37, "RPBE": -0.8, "range": "0.46 eV, 98% of their mean size (0.03 eV without RPBE)", "signs": "agree"}, "rates": {"about": "By transition-state theory, at kT/h over the highest in free energy of the top and the two sides, with no tunnelling, diffusion or count of equivalent paths. Where two fragments meet, a constant is per site, and is to be multiplied by both coverages. The adsorbate's atoms vibrate harmonically on a rigid slab, with imaginary modes and those under 50 cm⁻¹ raised to that, which understates the entropy of what is loosely bound.", "°C": [200, 300, 400], "forward": {"rev-vdW-DF2_zero_point_change_to_the_top_eV": -0.04, "rev-vdW-DF2_prefactor_over_the_top_at_300_°C_per_s": "1.2e+13", "log10_rate_constant_per_s": {"rev-vdW-DF2": [9.7, 10.4, 10.8], "r²SCAN+rVV10": [9.0, 9.8, 10.3], "optB88-vdW": [10.0, 10.6, 11.0], "RPBE": [11.1, 11.5, 11.8], "range": [2.1, 1.7, 1.5], "range_without_RPBE": [1.0, 0.8, 0.7]}}, "backward": {"rev-vdW-DF2_zero_point_change_to_the_top_eV": -0.01, "rev-vdW-DF2_prefactor_over_the_top_at_300_°C_per_s": "6.7e+11", "log10_rate_constant_per_s": {"rev-vdW-DF2": [4.6, 5.9, 6.7], "r²SCAN+rVV10": [3.6, 5.0, 6.0], "optB88-vdW": [4.5, 5.8, 6.7], "RPBE": [1.1, 3.0, 4.3], "range": [3.5, 2.9, 2.4], "range_without_RPBE": [1.0, 0.9, 0.7]}}}, "in_rev-vdW-DF2": {"apart": {"CH3C(CH)NC(CH3)(O)NC(CH2)CH2*": "C to 2 Cu; N to 1 Cu (×2); O to 2 Cu; C to 1 Cu (×3)", "CH2C(CH2)N*": "C to 1 Cu (×3); N to 3 Cu", "CH3C(CH)NC(CH3)O*": "C to 2 Cu; N to 1 Cu; O to 1 Cu"}, "along_the_path": {"before": {"eV_against_the_top_on_the_structures_mesh": -0.35, "parting_C9–N15_Å": 1.49, "bonded": "C to 2 Cu; N to 1 Cu (×2); O to 2 Cu; C to 1 Cu (×3)"}, "top": {"eV_against_the_top_on_the_structures_mesh": 0.0, "parting_C9–N15_Å": 1.9, "bonded": "C to 2 Cu; N to 1 Cu; O to 1 Cu; N to 2 Cu; C to 1 Cu (×3)"}, "after": {"eV_against_the_top_on_the_structures_mesh": -0.78, "parting_C9–N15_Å": 3.2, "bonded": "C to 2 Cu; N to 1 Cu; O to 1 Cu; N to 3 Cu; C to 1 Cu (×3)"}}, "at_the_top": {"bonds_to_the_slab_Å": {"C1–Cu(s)": [2.01, 2.02], "N8–Cu(s)": [1.95], "O14–Cu(s)": [1.98], "N15–Cu(s)": [1.98, 2.01], "C16–Cu(s)": [2.22], "C17–Cu(s)": [2.08], "C20–Cu(s)": [2.1]}, "own_bonds_Å": {"C1–C3": 1.43, "C3–C4": 1.51, "C3–N8": 1.34, "N8–C9": 1.42, "C9–C10": 1.52, "C9–O14": 1.32, "N15–C16": 1.39, "C16–C17": 1.47, "C16–C20": 1.43}, "bader_charge_e": -1.69, "bader_charges_e": {"C1": -0.41, "C3": 0.53, "C4": 0.03, "N8": -1.12, "C9": 1.15, "C10": 0.04, "O14": -1.13, "N15": -1.0, "C16": 0.34, "C17": -0.19, "C20": -0.18}, "work_function_eV": {"clean": 5.04, "with_it": 4.31}, "d_band_centre_of_the_bonded_atoms_when_clean_eV": -2.45, "largest_move_of_a_slab_atom_Å": 0.18, "wavenumbers_cm-1": "357i 17 75 99 117 172 176 201 237 261 277 287 308 322 329 344 345 382 456 478 499 544 566 618 636 646 693 718 729 781 810 872 889 917 965 975 986 994 1000 1017 1132 1185 1220 1226 1255 1291 1340 1352 1391 1402 1411 1417 1423 1451 1454 2958 2967 2969 2984 3014 3023 3040 3050 3062 3070 3101", "structure_Å": "C1 0.00 0.00 1.59; H2 0.82 0.44 2.17; C3 -1.07 -0.44 2.43; C4 -0.96 -0.12 3.90; H5 -1.67 0.68 4.17; H6 0.05 0.24 4.13; H7 -1.17 -0.99 4.53; N8 -2.08 -1.13 1.88; C9 -3.33 -1.53 2.41; C10 -3.71 -1.30 3.86; H11 -4.76 -1.58 3.99; H12 -3.11 -1.96 4.50; H13 -3.58 -0.26 4.17; O14 -3.76 -2.69 1.95; N15 -4.32 -0.17 1.52; C16 -5.62 0.09 1.94; C17 -6.59 -1.00 2.08; H18 -6.14 -1.97 2.31; H19 -7.47 -0.77 2.70; C20 -6.04 1.45 2.11; H21 -7.02 1.64 2.55; H22 -5.26 2.18 2.34; Cu(s) -0.87 1.03 0.08; Cu(s) 0.45 -1.24 0.07; Cu(s) -2.09 -1.28 -0.06; Cu(s) -3.46 -3.47 0.16; Cu(s) -4.72 -1.27 -0.12; Cu(s) -3.45 0.98 0.16; Cu(s) -6.12 1.11 0.04; Cu(s) -7.31 -1.25 0.14"}}, "notes": ["Whatever has over nine atoms other than H is in a wider cell than the rest. Each energy is taken against its own cell's clean slab."], "run_times": ["a search for a fragment's poses with the learned potential PET-MAD (122 atoms): 1,346 s on 16 vCPUs (AMD EPYC).", "a search for a step's saddles with the learned potential PET-MAD (122 atoms): 2,176 s on 16 vCPUs (Intel Xeon).", "rev-vdW-DF2 search for a saddle and its ends in our DFT code, with the learned potential PET-MAD choosing the steps, 2 runs (122 atoms): 1,006 to 1,831 s each on 16 vCPUs (AMD EPYC).", "rev-vdW-DF2 relaxation of a slab in our DFT code (100 atoms): 52 s on 16 vCPUs (AMD EPYC).", "rev-vdW-DF2 single point on a slab in our DFT code, with a search for lower electronic states, 3 runs (100 to 122 atoms): 39 to 1,396 s each on 16 vCPUs (AMD EPYC, Intel Xeon).", "r²SCAN+rVV10 single point on a slab in our DFT code, with a search for lower electronic states, 2 runs (100 to 122 atoms): 264 to 567 s each on 16 vCPUs (AMD EPYC, Intel Xeon).", "optB88-vdW single point on a slab in our DFT code, with a search for lower electronic states, 2 runs (100 to 122 atoms): 194 to 217 s each on 16 vCPUs (Intel Xeon).", "RPBE single point on a slab in our DFT code, with a search for lower electronic states, 2 runs (100 to 122 atoms): 118 to 179 s each on 16 vCPUs (AMD EPYC, Intel Xeon).", "searches for saddles and their ends with a learned potential, and not DFT (122 atoms): 19 s on one shared H100.", "rev-vdW-DF2 force constants of an adsorbate by finite differences in our DFT code, 4 runs (122 atoms): 1,324 to 4,097 s each on 16 vCPUs (AMD EPYC, Intel Xeon)."]}